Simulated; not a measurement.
{"formula": "Nb2AlC", "space_group": "P6_3/mmc", "property": "the optical frequencies, with the atoms that move in each", "method": {"name": "lattice dynamics at Γ, starting from the crystal as relaxed in HSEsol", "program": "our DFT code", "run_in": "HSEsol", "as_run": ["Our DFT code calculated the vibrations at Γ from displacements in HSEsol, for the relaxed crystal. No second code here has checked a metal's vibrations in a hybrid."], "in_general": "The harmonic frequencies at the zone centre of the primitive cell are calculated in the ground state's own method and magnetic order, for a metal or an insulator. They leave out the longitudinal shift, anharmonicity and the rest of the zone, so they can't show that a crystal is stable. Against 15 or more crystals' measurements, r²SCAN's and HSE06's highest frequency was typically 2 or 3% off, more if soft. Our DFT code gives the force constants, or VASP the forces on displaced atoms, from which our own scripts take them. The scripts impose the crystal's symmetry and the acoustic sum rule, and find the modes."}, "caution": "Some of these results are doubtful; see the notes after them.", "values": {"lowest_optical_vibration_at_Γ_in_cm⁻¹": 87, "highest_vibration_at_Γ_without_the_longitudinal_shift_in_cm⁻¹": 678}, "structure": {"cell": {"a": 3.091, "c": 13.755}, "sites": [["Nb", "4f", "1/3", "2/3", 0.5879], ["Al", "2c", "1/3", "2/3", 0.25], ["C", "2a", 0, 0, 0]], "relaxed_in": "HSEsol", "starting_structure": "a calculated one from the Materials Project"}, "notes_on_the_results": {"notes": ["Our DFT code calculated the vibrations at Γ from displacements in HSEsol, for the relaxed crystal. No second code here has checked a metal's vibrations in a hybrid.", "Optical vibrations at Γ in cm⁻¹, each with the element that has the largest share of its kinetic energy: 87 (×2, 94% Nb), 128 (94% Nb), 155 (×2, 61% Al), 188 (×2, 88% Al), 192 (×2, 100% Nb), 205 (×2, 61% Nb), 230 (74% Nb), 253 (100% Nb), 354 (74% Al), 355 (88% Al), 658 (94% C), 660 (94% C), 678 (×2, 94% C), 678 (×2, 94% C).", "Each element's frequency in cm⁻¹, if one of its atoms moved in every primitive cell, all in step, with the other atoms held, as a root mean square over sites and directions: Nb 201, Al 239 and C 653. That leaves out the forces between an atom and its own copies, the nearest 3.1 Å away, so an atom that moved alone could be far faster. The root mean square of all the frequencies at Γ, with the three acoustic ones as zero, is 376 cm⁻¹."]}, "run_times": {"this_calculation": ["Our DFT code, HSEsol finite-difference Γ-point phonons with their ground state (8 atoms, 1,024 k-points): 21 min on 32 vCPUs (AMD EPYC).", "Our DFT code, r²SCAN single point with band energies (8 atoms, 507 k-points, bands at 164 k-points): 17 s on 4 vCPUs (Intel Xeon).", "Together these used 11 vCPU-hours."]}}